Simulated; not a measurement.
{"formula": "NaPbBrF2", "space_group": "P4mm", "property": "relaxed structure and formation energy", "method": {"name": "r²SCAN", "program": "dft", "known_error": "On oxides and halides in our tests, it missed measured formation enthalpies by 0.07 eV per atom and volumes by 1% on average. Its competing phases and elements may have used any of our builds. Put on one zero, their energies agreed within 0.13 meV per atom in nine of ten, but about one magnetic run in fifty ended in another state."}, "notes": ["A learned potential took the relaxation's first steps, and DFT finished it. No distortion of lower symmetry was looked for, except any that an order of spins or orbitals brings, so the crystal may be unstable against one.", "The values with spin–orbit coupling rest on a further run, with no atom moved. All the others leave it out. In our tests on four compounds of Pb, formation energies lay 0.12 eV per atom below measured enthalpies on average without the coupling, and 0.03 below with it.", "The hull is built from a list of measured and predicted phases of these elements, in the same method. Most of those were relaxed by a learned potential and then loosely by DFT, which in a few left the potential's cell as it was.", "Without spin–orbit coupling, which lowers free atoms of Tl, Pb, Bi and Po, the cohesive energy is too high.", "The formation energy is relative to bcc Na, fcc Pb, solid Br₂ and F₂ molecules.", "Our list of phases has no other structure of this formula, so none was compared.", "Without spin–orbit coupling, the gap in r²SCAN of a halide of Tl or Pb is typically about 10% too narrow.", "With spin–orbit coupling a gap in r²SCAN is usually too narrow, so it needn't be nearer the real one than the gap without."], "structure": {"cell": {"a": 4.114, "c": 6.664}, "sites": [["Na", "1a", 0, 0, 0], ["Pb", "1b", 0.5, 0.5, 0.3343], ["Br", "1a", 0, 0, 0.571], ["F", "2c", 0.5, 0, 0.1372]], "relaxed_in": "r²SCAN", "before_relaxation": {"source": "a calculated one from the Alexandria database", "space_group": "P4mm", "cell": {"a": 4.164, "c": 6.752}, "sites": [["Na", "1a", 0, 0, 0], ["Pb", "1b", 0.5, 0.5, 0.337], ["Br", "1a", 0, 0, 0.5722], ["F", "2c", 0.5, 0, 0.1395]]}}, "values": {"formation_energy_eV_per_atom": -2.286, "energy_above_hull_meV_per_atom": 11, "cohesive_energy_eV_per_atom": 3.68, "band_gap_eV": 3.78, "gap_is_direct": false, "least_direct_gap_eV": 4.25, "density_g_per_cm3": 5.12, "volume_Å3_per_atom": 22.56, "magnetic_order": "none", "formation_energy_with_spin_orbit_eV_per_atom": -2.214, "band_gap_with_spin_orbit_eV": 3.38, "least_direct_gap_with_spin_orbit_eV": 3.8, "dimensions_of_bonding": 3, "is_polar": true, "nearest_neighbours_Å": {"Na–F": 2.25, "Pb–F": 2.44, "Na–Br": 2.86}, "neighbours": {"Na": "4 F at 2.25 Å and 1 Br at 2.86 Å [NaF₄Br square pyramid]", "Pb": "4 F at 2.44 Å and 4 Br at 3.31 Å [PbF₄Br₄ square antiprism]", "Br": "1 Na at 2.86 Å and 4 Pb at 3.31 Å", "F": "2 Na at 2.25 Å and 2 Pb at 2.44 Å"}, "shortest_distances_of_other_pairs_Å": {"Na–Pb": 3.66}, "lowest_mixture_of_other_formulas": [{"formula": "PbBrF", "space_group": "P4/nmm", "share_of_atoms": 0.6, "formation_energy_eV_per_atom": -1.86, "structure_is_from": "the Materials Project"}, {"formula": "NaF", "space_group": "Fm-3m", "share_of_atoms": 0.4, "formation_energy_eV_per_atom": -2.951, "structure_is_from": "the Materials Project"}], "energy_above_that_mixture_meV_per_atom": 11}, "notes_on_the_results": {"notes": ["Through its 1 Br and 4 F, Na shares edges with 4 Pb, and corners with 4 Na (Na–F–Na 132°) and 4 Pb. Through its 4 Br and 4 F, Pb shares faces with 4 Pb, edges with 4 Na, and corners with 4 Na and 4 Pb.", "The strongest bonds, judged by their lengths, form layers, but the longer bonds between those, of which the shortest is Pb–Br at 3.31 Å, add up to enough for the network to count as three-dimensional.", "No moments survive from a start with parallel spins.", "The band gap is indirect, from a point near k = (0.2, 0.2, 0.5) to Z. The least direct gap lies at a point near k = (0.04, 0.04, 0.49). Here k is in the reciprocal axes of the conventional cell."]}, "run_times": {"relaxation_and_ground_state": ["The learned potential PET-MAD, first guess at the structure, which DFT may not use (5 atoms): 16 s on 4 vCPUs (Intel Xeon).", "r²SCAN single point, 2 runs (5 atoms): 5 s (75 k-points) and 6 s (96 k-points, spin-polarised) on 4 vCPUs (AMD EPYC).", "r²SCAN relaxation, 2 runs (5 atoms): 8 s (96 k-points, 6 steps) and 10 s (384 k-points, 2 steps) on 4 vCPUs (AMD EPYC).", "r²SCAN single point with band energies, 5 runs (5 atoms, 96 k-points): from 4 s (bands at 23 k-points) to 6 s (bands at 10 k-points) on 4 vCPUs (AMD EPYC), summing to 25 s.", "r²SCAN+SOC single point with band energies (5 atoms, 75 k-points, bands at 13 k-points): 8 s on 4 vCPUs (AMD EPYC).", "r²SCAN+SOC single point with band energies (5 atoms, 75 k-points, with a search for the band edges over many further k-points): 5 s on 16 vCPUs (Intel Xeon).", "Together these used 6.5 vCPU-minutes."]}}